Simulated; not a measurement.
{"formula": "PaVSiO6", "space_group": "P312", "property": "magnetic ground state among collinear orders", "method": {"name": "r²SCAN", "program": "our DFT code", "known_error": "On insulators without a U in our tests, it told rightly whether a magnet has a net moment or is an antiferromagnet in 124 of 135, missed measured ordered moments by 0.4 μB on average, and gave an order to 9 of 22 that really have none. Its competing phases and elements may have used any of our builds. Put on one zero, their energies agreed within 0.13 meV per atom in nine of ten, but about one magnetic run in fifty ended in another state."}, "notes": ["The moments are spins alone, and a site's is that within a sphere whose radius is about 0.4 of its atom's shortest bond.", "The values with spin–orbit coupling rest on a further run, with no atom moved and the spins started along c. All the others leave it out.", "Few compounds of Pa have been made, so a missing competing phase is likelier than usual."], "caution": "Some of these results are doubtful; see the notes after them.", "values": {"magnetic_order": "antiferromagnetic", "kind_of_order_is_decided_in_this_method": true, "net_moment_μB_per_formula_unit": 0.0, "site_moments_μB": {"Pa": [0.04, -0.04, 0.0], "V": [1.44, -1.44]}, "with_spin_orbit": {"sizes_of_spin_moments_μB": {"V": 1.44}}, "without_it_on_the_same_k_points": {"sizes_of_spin_moments_μB": {"V": 1.44}}, "list_of_orders": [{"order": "the ground state's order (spins opposed in half of the V–V pairs at 4.70 Å and 2/3 at 4.93 Å)", "energy_meV_per_magnetic_atom": -6.1}, {"order": "spins opposed in all of the V–V pairs at 4.70 Å and 2/3 at 4.93 Å", "energy_meV_per_magnetic_atom": -6.1}, {"order": "spins opposed in none of the V–V pairs at 4.70 Å and 2/3 at 4.93 Å", "energy_meV_per_magnetic_atom": -5.4}, {"order": "parallel spins", "energy_meV_per_magnetic_atom": 0}]}, "structure": {"cell": {"a": 4.931, "c": 4.697}, "sites": [["Pa", "1a", 0, 0, 0], ["V", "1d", "1/3", "2/3", 0.5], ["Si", "1f", "2/3", "1/3", 0.5], ["O", "6l", 0.371, 0.0293, 0.7164]], "relaxed_in": "r²SCAN", "starting_structure": "a calculated one from the Alexandria database"}, "ground_state": {"method": "r²SCAN", "program": "our DFT code", "energy_above_hull_meV_per_atom": 95}, "repeats": [{"of": "relaxation and ground state", "report": ["VASP relaxed PaVSiO₆ again in r²SCAN, from our DFT code's structure but with its own starting spins, with VASP's own PAW files and energies of the elements. Our DFT code's values are in brackets.", "It has space group P312, with a = 4.932 Å (4.931 Å), c = 4.697 Å (4.697 Å), and no atom shifted by more than 0.001 Å within the cell.", "Formation energy: −3.168 eV per atom (−3.159).", "Volume: 10.99 Å³ per atom (10.99).", "Gap: 0.75 eV (0.73).", "Net moment: 0.00 μB per formula unit (0.00).", "Largest site moment: 1.44 μB (1.44).", "Magnetism: antiferromagnetic, with no net moment. Spins are opposed in half of the V–V pairs at 4.70 Å and in 2/3 at 4.93 Å. The moments within atomic spheres, whose radii are about 0.4 of each atom's shortest bond and so grow with it, are Pa ±0.04 and 0.00; V ±1.44 μB.", "This is the lowest state found from seven collinear starts. On the structure relaxed from parallel spins, rougher runs with fewer k-points give the states these energies in meV per V, by the share of V–V pairs that are opposed: none at 4.70 Å and 2/3 at 4.93 Å, −5.3; this order (half at 4.70 Å and 2/3 at 4.93 Å), −5.3; all at 4.70 Å and 2/3 at 4.93 Å, −5.2; parallel, 0. With the full k-points, and relaxed only where that promised a gain, this state lies 6.1 meV per V below parallel spins. Relaxing this order promised next to no gain, so its structure is the one to which the parallel start relaxed. The order that is lowest in the list ends 0.9 meV per V above this one. The list leaves out further states, from +1.0 up."], "run_times": {"this_calculation": ["VASP, r²SCAN single point, 9 runs: from 86 s (9 atoms, 4×4×4 k-mesh, spin-polarised, light settings) to 7.6 min (18 atoms, 75 k-points, spin-polarised, light settings) on 4 vCPUs (AMD EPYC), summing to 37 min.", "VASP, r²SCAN single point, 6 runs (spin-polarised): from 6.3 min (18 atoms, 96 k-points, light settings) to 50 min (36 atoms, 96 k-points) on 16 vCPUs, summing to 2.1 h.", "The learned potential PET-OMat, finite-difference Hessian to precondition DFT's relaxation (9 atoms): 11 s on 4 vCPUs (Intel Xeon).", "VASP, r²SCAN relaxation (9 atoms, 5×5×5 k-mesh, spin-polarised, 2 steps): 1.8 min on 16 vCPUs (Intel Xeon).", "VASP, r²SCAN single point with band energies (36 atoms, 96 k-points, bands at 166 k-points, spin-polarised): 95 min on 32 vCPUs (Intel Xeon).", "Together these used 87 vCPU-hours."]}}], "notes_on_the_results": {"notes": ["By their coarse meshes of k-points, the list's energies can be several meV off.", "Spins are opposed in half of the V–V pairs at 4.70 Å and in 2/3 at 4.93 Å.", "This is the lowest state found from seven collinear starts. The list's distances and energies, per V, are from rougher runs with fewer k-points, on the structure relaxed from parallel spins. With the full k-points, and relaxed only where that promised a gain, this state lies 6.1 meV per V below parallel spins. Relaxing this order promised next to no gain, so its structure is the one to which the parallel start relaxed. The list leaves out further states, from +1.7 up.", "Without a U, the gap in r²SCAN of a compound with moments on an open d shell can be several times too narrow."]}}